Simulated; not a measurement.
{"formula": "InF3", "space_group": "Pnma", "property": "elastic stiffness", "method": {"name": "r²SCAN, from the stresses under strains of about 1% with the atoms relaxed, at 0 K", "program": "dft", "known_error": "In our tests of r²SCAN on semiconductors and insulators without moments, the bulk modulus was typically 6% from the measured one (167 crystals), and the shear modulus 4%, mostly too high (57)."}, "notes": ["The constants are the independent ones, in Voigt's notation, with x along a and y in the plane of a and b.", "The first three moduli are a polycrystal's, as Hill's means of Reuss's and Voigt's bounds, and they give the sound speeds and the Debye temperature. The hydrostatic bulk modulus is a single crystal's, in the limit of zero pressure. The minimum conductivity is Cahill's estimate of what vibrations alone would carry in the same solid fully disordered, at high temperature, and isn't the crystal's.", "An elastically stable crystal can still have unstable vibrations.", "The remaining notes are on the crystal's structure and ground state.", "The gap of a halide in r²SCAN is typically 25 to 35% too narrow, by our tests."], "caution": "Some of these results are doubtful; see the notes after them.", "structure": {"cell": {"a": 5.738, "b": 7.929, "c": 5.443}, "sites": [["In", "4a", 0, 0, 0], ["F", "4c", 0.025, 0.25, 0.1111], ["F", "8d", 0.1962, 0.0551, 0.69]], "relaxed_in": "r²SCAN", "starting_structure": "a calculated one from the Alexandria database"}, "values": {"bulk_modulus_GPa": 18.4, "shear_modulus_GPa": 22.2, "young_modulus_GPa": 47.6, "poisson_ratio": 0.07, "elastically_stable": true, "elastic_constants_GPa": {"C11": 54.4, "C12": -5.7, "C13": 20.2, "C22": 96.6, "C23": -17.8, "C33": 33.9, "C44": 12.3, "C55": 56.8, "C66": 10.2}, "density_g_per_cm3": 4.61, "hydrostatic_bulk_modulus_GPa": 17.1, "bulk_modulus_bounds_GPa": [17.1, 19.8], "shear_modulus_bounds_GPa": [16.0, 28.4], "universal_anisotropy_index": 4.0, "bulk_over_shear_modulus": 0.83, "young_moduli_along_x_y_z_GPa": [42.1, 86.7, 23.8], "linear_compressibilities_along_x_y_z_per_TPa": [7.56, 17.1, 33.9], "longitudinal_sound_speed_km_per_s": 3.23, "transverse_sound_speed_km_per_s": 2.2, "mean_sound_speed_km_per_s": 2.39, "debye_temperature_K": 286, "minimum_lattice_thermal_conductivity_W_per_m_K": 0.68}, "measured": ["Measured on InF3 (hexagonal, R-3c): density 4.39 g/cm³ (298 K)."], "ground_state": {"method": "r²SCAN", "program": "dft", "energy_above_hull_meV_per_atom": 0, "magnetic_order": "none"}, "notes_on_the_results": {"notes": ["The crystal is so anisotropic that its polycrystal's shear modulus, and what follows from that, is only a rough guide."]}, "run_times": {"this_property": ["r²SCAN relaxation in a fixed cell for the elastic constants, 7 runs (16 atoms, 72 k-points): from 6 s to 14 s (both of those: 4 steps) on 16 vCPUs (AMD EPYC), summing to 69 s."]}}